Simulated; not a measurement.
{"formula": "CaNiBi2", "space_group": "P4/nmm", "property": "plasma frequency and Fermi velocity", "method": {"name": "r²SCAN+rVV10", "program": "The DFT code and BoltzTraP2 26.3.1", "known_error": "In our tests on 28 metals, its plasma frequencies missed the measured ones by 13% in the median and were mostly too high, most of all in the magnets Fe and FeSn, at 1.7 and 2.6 times the measured."}, "notes": ["BoltzTraP2 interpolated the bands from 4609 irreducible k-points. The sums over the Fermi surface are at 300 K, without spin–orbit coupling. The plasma frequency is Drude's, unscreened. All electrons are taken to have one mean free path λ, which isn't calculated. Correlations that make electrons heavier are left out."], "values": {"plasma_frequency_eV": 5.39, "rms_fermi_velocity_1e5_m_per_s": 6.85, "resistivity_times_mean_free_path_1e-16_ohm_m2": 13.9, "lowest_plasma_frequency_eV": 1.81, "highest_plasma_frequency_eV": 6.47, "resistivity_times_mean_free_path_along_best_axis_1e-16_ohm_m2": 10.0, "resistivity_times_mean_free_path_along_worst_axis_1e-16_ohm_m2": 63.2}, "structure": {"origin_choice": 2, "cell": {"a": 4.514, "c": 9.708}, "sites": [["Ca", "2c", 0.25, 0.25, 0.2369], ["Ni", "2a", 0.75, 0.25, 0], ["Bi", "2b", 0.75, 0.25, 0.5], ["Bi", "2c", 0.25, 0.25, 0.8635]], "relaxed_in": "r²SCAN+rVV10", "starting_structure": "a calculated one from the Alexandria database"}, "ground_state": {"method": "r²SCAN+rVV10", "program": "dft", "energy_above_hull_meV_per_atom": 60, "magnetic_order": "none"}, "notes_on_the_results": {"notes": ["The plasma frequency is 6.47 eV in the ab plane and 1.81 along c, with a root mean square of 5.39. On their own k-mesh, these sums have 0.58 states per eV and atom at the Fermi level.", "The resistivity times λ is 10.0 × 10⁻¹⁶ Ω m² in the ab plane and 63.2 along c, with a harmonic mean of 13.9."]}, "run_times": {"this_property": ["r²SCAN+rVV10 single point with band energies (8 atoms, 216 k-points, bands at 50 k-points): 14 s on 4 vCPUs (AMD EPYC).", "r²SCAN+rVV10 single point with band energies, 12 runs (8 atoms, 216 k-points): from 10 s (bands at 115 k-points) to 36 s (bands at 1,680 k-points) on 16 vCPUs (AMD EPYC), summing to 4.4 min.", "BoltzTraP2, band interpolation and Boltzmann transport, 5 runs (8 atoms, 7 bands): from 4 s (50 irreducible k-points) to 28 s (1,680 irreducible k-points) on 4 vCPUs (AMD EPYC), summing to 52 s.", "BoltzTraP2, band interpolation and Boltzmann transport (8 atoms, 7 bands, 4,609 irreducible k-points): 1.8 min on 32 vCPUs (AMD EPYC).", "Together these used 2.2 vCPU-hours."]}}